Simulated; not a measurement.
{"formula": "Ti3NiPd3As4", "space_group": "Pm", "property": "Bader charges", "method": {"name": "r²SCAN, with Bader's analysis of the density", "program": "our DFT code", "known_error": "In our tests on over 100 crystals, our DFT code's and VASP's mean charges of an element differed by 0.01 e in the median, and by about 0.3 e at most, in perchlorates, where our DFT code's match a calculation with all the electrons."}, "notes": ["Sites are numbered by element in the order of the structure's list, and are given only where an element's atoms differ by 0.05 e or more.", "A Bader charge is not an oxidation state: in a salt it's usually smaller, and in an alloy it also counts how the atoms share the space.", "Our own script averages the atoms' charges, and gives any maximum of the density on a bond between two like atoms of a non-metal or metalloid to those atoms.", "Electrons between the atoms, as in an electride, count as an atom's unless the density has a maximum there."], "values": {"mean_charges_e": {"Ti": 1.47, "Ni": -0.12, "Pd": -0.4, "As": -0.77}, "charges_of_unlike_sites_e": {"Ti1": 1.45, "Ti2": 1.44, "Ti3": 1.5, "Pd1": -0.32, "Pd2": -0.4, "Pd3": -0.5, "As1": -0.81, "As2": -0.46, "As3": -0.88, "As4": -0.93}, "mean_basin_volumes_Å3": {"Ti": 10.4, "Ni": 12.9, "Pd": 17.9, "As": 20.0}}, "structure": {"cell": {"a": 6.306, "b": 3.757, "c": 7.504, "beta": 92.21}, "sites": [["Ti", "1a", 0, 0, 0], ["Ti", "1a", 0.495, 0, 0.1206], ["Ti", "1b", 0.5765, 0.5, 0.4926], ["Ni", "1b", 0.1862, 0.5, 0.2469], ["Pd", "1a", 0.3909, 0, 0.7387], ["Pd", "1a", 0.9001, 0, 0.379], ["Pd", "1b", 0.6745, 0.5, 0.8683], ["As", "1a", 0.2987, 0, 0.415], ["As", "1a", 0.8186, 0, 0.6917], ["As", "1b", 0.2668, 0.5, 0.9416], ["As", "1b", 0.7886, 0.5, 0.1854]], "relaxed_in": "r²SCAN", "starting_structure": "a calculated one from the Open Quantum Materials Database"}, "ground_state": {"method": "r²SCAN", "program": "our DFT code", "energy_above_hull_meV_per_atom": 12, "magnetic_order": "none"}, "run_times": {"this_property": ["Our DFT code, r²SCAN single point with Bader charges (11 atoms, 480 k-points): 36 s on 16 vCPUs (AMD EPYC)."]}}